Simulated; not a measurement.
{"film": "amorphous InGaZnO₄ of low density (5.53 g/cm³)", "defect": "one or two trapped holes", "series": "Trapped holes in amorphous InGaZnO₄ of low density (5.53 g/cm³), from site to site", "method": "Plane-wave PAW DFT in our DFT code, at the one k-point (¼, ¼, ¼) and at the film's own fixed lattice. r²SCAN found the structures, with the middle of a smooth cutoff at 330 eV in the searches and then at 540 eV. HSE06, DD-PBE0 and HISS are single points at those structures, at 510 eV. DD-PBE0 has 1/ε∞ = 0.292 of exact exchange, by the film's calculated ε∞, and HISS is a double range-separated hybrid. An even number of electrons was relaxed without spin, and then tested for a lower magnetic state in r²SCAN, but not in the hybrids. \"HSE06, relaxed\" is no single point, but has each structure converged again in HSE06. At each charge DFT relaxed starting structures about the site. Where a first round of those gave a form of the wanted sort, with an even number of electrons, a learned potential proposed more. The lowest form of that sort was taken, which needn't be the lowest in the cell. Where hops were searched, it then settled, step by step, into any lower minimum that it reaches with its charge kept, either over less than 0.2 eV or, if that minimum is no hop away, by a way no higher than its lowest hop. The film wasn't annealed about it. No atom comes or goes, and charge 0 is the perfect film. At +2 two O are bonded, as a peroxide. The first starts lay within about 3.5 Å of the chosen O, and were followed wherever they relaxed to. At +1 one hole is trapped, within 4.2 Å of the chosen O, and may lie on other atoms. A single hole counts as trapped if two atoms have at least 0.45 of its spin in r²SCAN, by Hirshfeld's moments. r²SCAN tends to spread a hole, and to distort the film too little about it. It may find none where a hybrid would, and the hybrids' single points may bind one too weakly. That, or a missed form, would make the correlation energy U too low. So a hole was also relaxed in HSE06 directly, with the metals pushed back from one O near the defect, and the spin set there. It began from r²SCAN's lowest minimum, or from the form with no hole, and r²SCAN's starts may include its result. In \"HSE06, relaxed\", levels and comparisons between sites take the lower of the two forms, unless that hole went over 4.2 Å away. Where it's over 0.1 eV the lower, those comparisons leave out the other methods' values that involve this charge, as a film's means always do. They leave out those values in every method where HSE06's hole didn't stay at the defect, and r²SCAN's lies over 0.2 eV above one that spread or went elsewhere. A formation energy has the Fermi level at the same method's conduction edge and has Kumagai and Oba's correction for a charge's images. A level (q/q′) is the Fermi level at which those charges' lowest forms tie. Unless they say otherwise, levels are counted from the same method's conduction edge in the perfect cell, with its atoms at rest, so a positive one is in the band. The valence edge is that cell's highest filled level, and a level under it means that the holes would rather be in the band. Two charges' forms may lie at different places, and what is calculated from both then includes the energy of that move. The edges are from a 2×2×2 mesh through Γ. Electrons that spread over more than a quarter of the atoms are the band's, and give no value. Atoms' charges and spins, lengths and harmonic wavenumbers are r²SCAN's, the last with all but the defect's own atoms held. A free energy adds the ideal gases, those atoms' modes and an O₂'s spin states, less the chosen O's three modes for each O of the film that those atoms include or replace, and no other change in the film's vibrations or edges. To see whether the glass itself had relaxed, each of r²SCAN's forms was undone and relaxed, which can miss a gain. A form one hop away wasn't, and may include one. It's the end of a hop that was recorded, and others may end lower. In, Ga and Zn count as bonded to O, F or N within 2.65, 2.35 and 2.5 Å, and to Cl within 0.35 more. Two anions are bonded within 2.1 Å, or 2.3 with Cl. A metal's count of O leaves out an added O₂. Its bond to O is broken or made if it passes that length by 0.15 Å on both sides. Coordinates are in Å from the middle of the defect's anions, or from the O that has most of a lone hole, as are a form's distances to the chosen site and to other forms. The film's change leaves out any atom that is added or taken out, with its bonds.", "film's_making": "The film is modelled by 8 cubic, periodic and stoichiometric cells of 168 atoms, with no surface and no hydrogen of their own. A learned potential cooled each from a melt, at 10 K/ps from 1,900 to 700 K, in a swollen box that it then released, which left it less dense, with wider voids. r²SCAN relaxed the cells to zero pressure, though a cube keeps a shear stress of about 1 GPa, and aged them: it put a vacancy (neutral, and +2) or a proton at each O, or a hydride beside each metal atom, relaxed, undid that and relaxed again, and kept any form that was over 0.04 eV lower with no O–O or metal–metal bond. A wider search can still find lower ones. A sputtered or ALD film isn't made so, and its structure may differ.", "known_errors": "At 30 sites of ten such defects in three compositions, r²SCAN's search was repeated with up to twice the starts and other random shakes. Of their 55 forms, 51 kept their energy within 0.05 eV. The other four differed by 0.3 to 0.5 eV (20 to 35% of r²SCAN's mean gap), two each way, so a search can miss a lower form. In cells four times as large, relaxed again in r²SCAN at the lower cutoff and with no new search, 55 formation energies moved by 0.13 eV, and 39 levels by 0.12 (root mean squares; both about 9% of that gap). Those of charged added O, of two holes and of two trapped electrons moved by up to 0.5. One lone hole spread further there. At the same structures, 16 r²SCAN levels differed in VASP by 0.04 eV, and 47 formation energies by 0.08 (root mean squares; 3 and 6% of that gap). From each method's conduction edge, 27 two-electron levels of added O, and of N, F or Cl in an O's place, lay on average 0.60 eV higher in r²SCAN than in the RPA with G₀W₀'s edge, and 0.42 higher in HSE06 (20 and 14% of G₀W₀'s gap). DD-PBE0's and HISS's differed from the RPA's by 2 and 4% of it (root mean squares).", "lab_check": "No energy or level of this defect in an amorphous film was compared with a measurement, so those and their trends with composition are unchecked. We found no sound measured energy of a peroxide of In, Ga or Zn. In crystals, the enthalpies of making Li₂O₂, SrO₂ and BaO₂ from their metals' oxides and O₂ were compared with measured ones, at 298 K and with r²SCAN's harmonic modes. HSE06's were too high by 0.29 eV for each added O (a root mean square; 49% of their size), which misses our bar of 0.2 eV, DD-PBE0's by 49%, HISS's by 41% and r²SCAN's by 27%. HSE06's changes between metals were off by 17% of the measured changes, within our bar of 50%. In crystalline β-Ga₂O₃ a spin resonance is put down to a hole that traps itself on one O, though that is disputed. r²SCAN's search found none there, which is a miss. HSE06's direct relaxation was added after that, and so doesn't count, but traps one, with its level 0.14 eV (3% of the gap) over the valence edge. HSE06's gap of amorphous InGaZnO₄ is 21% under measured ones, and DD-PBE0's and HISS's are 8 to 9% over.", "cell": {"atoms": "In24 Ga24 Zn24 O96", "side_Å": 13.19, "film's_density_g/cm³": 5.53}, "site": "cell 8, site 97, an O that was chosen for having the largest share of its cell's highest filled level in r²SCAN", "that_O_in_the_perfect_film": {"its_metals_(and_how_many_O_each_has)": "Zn at 1.89 Å (4 O), Zn at 1.91 Å (4 O), In at 2.13 Å (6 O)", "Bader_charge_e": -1.29, "electron's_potential_energy_over_the_mean_at_O_eV": 1.23, "atoms_within_3.5_Å_of_it_xyz": "O 0.00 0.00 0.00; Zn -0.73 1.31 -1.16; Zn -0.88 -1.56 -0.67; In 1.42 -1.07 1.17; O 0.12 -2.65 0.71; O 0.68 2.24 -2.15; O -1.84 2.72 -0.34; O 1.04 -0.18 3.13; O -0.39 -2.32 -2.38; O -2.40 0.68 -2.26; O 3.01 0.42 1.51; O -2.62 -2.20 0.03; O 3.09 -1.63 -0.17"}, "cell's_gap_eV": {"r²SCAN": 1.25, "HSE06": 2.37, "DD-PBE0": 3.49, "HISS": 3.29, "HSE06, relaxed": 2.42}, "calculated_static_permittivity_in_the_correction": 11.0, "charges": [{"charge": "+2", "starting_structures": "47, of which 3 shared their charge with a band, or had no bond to hold it", "it_is": "a peroxide ion", "bonds": ["O–O at 1.512 Å"], "its_anions": [{"atom": "O", "its_metals_(and_how_many_O_each_has)": "Zn at 1.99 Å (4 O), Zn at 2.04 Å (4 O)", "Bader_charge_e": -0.69}, {"atom": "O", "its_metals_(and_how_many_O_each_has)": "Zn at 2.07 Å (4 O), In at 2.17 Å (5 O)", "Bader_charge_e": -0.69}], "from_the_chosen_site_Å": 0.78, "film's_change": {"furthest_move": "O by 2.15 Å", "move_over_0.5_Å": "4 O and 1 Zn", "bonds_broken": "1 In–O and 1 Ga–O", "bonds_made": "1 Zn–O"}, "atoms_within_3.5_Å_xyz": "O -0.70 -0.20 -0.19; O 0.70 0.20 0.19; Zn -1.23 0.90 -1.76; In 1.26 -1.73 1.01; Zn 1.03 1.28 1.92; Zn -1.16 -2.02 -1.00; O -0.03 -3.07 0.24; O 1.15 -0.66 2.84; O 0.26 1.73 -2.62; O -2.31 2.22 -0.81; O 2.76 -1.87 -0.49", "its_own_atoms'_wavenumbers_cm⁻¹": [804, 428, 393, 341, 280, 164], "formation_energy_eV": {"r²SCAN": 3.31, "HSE06": 3.58, "DD-PBE0": 4.55, "HISS": 4.47, "HSE06, relaxed": 3.63}, "of_which_the_images'_correction_in_r²SCAN_eV": 0.49}, {"charge": "+1", "starting_structures": "11", "atoms_with_at_least_0.1_of_the_hole's_spin": [{"atom": "O", "its_metals_(and_how_many_O_each_has)": "Zn at 1.94 Å (4 O), Zn at 1.96 Å (4 O), In at 2.43 Å (6 O)", "Bader_charge_e": -0.85, "spin": 0.72}], "from_the_chosen_site_Å": 0.11, "film's_change": {"furthest_move": "In by 0.20 Å"}, "atoms_within_3.5_Å_xyz": "O 0.00 0.00 0.00; Zn -0.82 -1.66 -0.58; Zn -0.81 1.32 -1.20; In 1.62 -1.20 1.35; O 0.27 -2.63 0.77; O 0.72 2.16 -1.98; O -1.84 2.67 -0.27; O -2.38 0.58 -2.19; O -0.37 -2.36 -2.29; O -2.51 -2.25 0.16; O 1.09 -0.26 3.23; O 3.03 0.40 1.57", "formation_energy_eV": {"r²SCAN": 1.5, "HSE06": 1.86, "DD-PBE0": 2.29, "HISS": 2.13, "HSE06, relaxed": 1.83}, "of_which_the_images'_correction_in_r²SCAN_eV": 0.14, "the_hole_as_it_relaxed_in_HSE06_directly,_with_that_method's_lengths_and_spins": {"atoms_with_at_least_0.1_of_the_hole's_spin": [{"atom": "O", "its_metals_(and_how_many_O_each_has)": "Zn at 1.99 Å (4 O), Zn at 2.02 Å (4 O), In at 2.52 Å (6 O)", "spin": 0.89}], "from_the_chosen_site_Å": 0.13, "from_the_other_charges'_forms_Å": {"+2": 0.8}, "film's_change": {"furthest_move": "In by 0.28 Å"}, "formation_energy_eV": {"HSE06, relaxed": 1.83}}}], "between_the_charges'_forms_in_r²SCAN_Å": {"+2 and +1": 0.8}, "levels_from_the_conduction_edge_eV": {"(+2/0)": {"r²SCAN": -1.66, "HSE06": -1.79, "DD-PBE0": -2.28, "HISS": -2.23, "HSE06, relaxed": -1.81}, "(+2/+1)": {"r²SCAN": -1.81, "HSE06": -1.72, "DD-PBE0": -2.26, "HISS": -2.33, "HSE06, relaxed": -1.8}, "(+1/0)": {"r²SCAN": -1.5, "HSE06": -1.86, "DD-PBE0": -2.29, "HISS": -2.13, "HSE06, relaxed": -1.83}}, "those_levels_over_the_valence_edge_eV": {"(+2/0)": {"r²SCAN": -0.41, "HSE06": 0.58, "DD-PBE0": 1.21, "HISS": 1.06, "HSE06, relaxed": 0.6}, "(+2/+1)": {"r²SCAN": -0.56, "HSE06": 0.65, "DD-PBE0": 1.22, "HISS": 0.96, "HSE06, relaxed": 0.62}, "(+1/0)": {"r²SCAN": -0.26, "HSE06": 0.51, "DD-PBE0": 1.19, "HISS": 1.16, "HSE06, relaxed": 0.58}}, "correlation_energy_U,_the_second_electron's_level_less_the_first's_eV": {"r²SCAN": 0.3, "HSE06": -0.14, "DD-PBE0": -0.03, "HISS": 0.2, "HSE06, relaxed": -0.04}, "notes": ["In r²SCAN the level (+2/0) is under the valence edge, so that charge's holes would rather be in the band.", "In r²SCAN the level (+2/+1) is under the valence edge, so that charge's holes would rather be in the band.", "In r²SCAN the level (+1/0) is under the valence edge, so that charge's holes would rather be in the band."], "note_on_the_runs": "A run of rough relaxations has up to four, with the time of all and the steps of the longest.", "run_times": ["rough r²SCAN relaxations of a search, in our DFT code, 31 runs (168 atoms): 102 to 1,474 s each on 4 vCPUs (AMD EPYC, Intel Xeon).", "relaxations with a learned potential, and not DFT (168 atoms): 6 s on one shared H100.", "r²SCAN relaxation and single point, in our DFT code, 3 runs (168 atoms): 220 to 1,012 s each on 8 vCPUs (AMD EPYC, Intel Xeon).", "single points in HSE06, DD-PBE0, HISS, with the search for lower states, in our DFT code, 2 runs (168 atoms): 50 to 141 s each on one H100.", "HSE06 relaxation and single point, in our DFT code, 3 runs (168 atoms): 28 to 55 s each on one H100.", "r²SCAN force constants by finite differences, in our DFT code, 2 runs (168 atoms): 187 to 731 s each on 8 vCPUs (AMD EPYC, Intel Xeon).", "rough r²SCAN relaxations of a search, in our DFT code (168 atoms): 42 s on 8 vCPUs (AMD EPYC).", "single points in HSE06, DD-PBE0, HISS, with the search for lower states, in our DFT code (168 atoms): 68 s on one H200.", "HSE06 relaxation and single point, in our DFT code (168 atoms): 33 s on one H200.", "single points in r²SCAN, HSE06, DD-PBE0, HISS, with the search for lower states, in our DFT code (168 atoms): 132 s on one H200.", "single points in HSE06, with the search for lower states, in our DFT code (168 atoms): 52 s on one H200."]}